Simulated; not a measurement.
{"formula": "Cu3VTe4", "space_group": "P-43m", "property": "point defect", "of": {"defect": "interstitial V"}, "method": {"name": "HSE06 supercell at one k-point, with the atoms held where r²SCAN+rVV10 left them after a search in PBEsol, and corrected for its size", "program": "VASP 6.6.1, with our DFT code for the band gap and the permittivities, and pydefect 0.10.1 for the correction", "known_error": "This sort of defect wasn't checked systematically, but donors' levels deeper than 0.1 eV were 0.3 eV from measured ones on average, and anion vacancies' 0.5 eV."}, "notes": ["Charges from +3 to −1 were calculated, in a supercell of 48 atoms whose images lie 10.1 Å apart. There, at one mean-value k-point, away from Γ, VASP relaxed 24 defect structures with PBEsol, and then, with r²SCAN+rVV10, the best at each charge that the defect held. A relaxation stops, often at its first step in the second functional, once it is predicted to gain under 4 meV more in the first or 8 meV in the second, and that gain is counted. One that runs out of steps may have up to 50 meV left. The size correction (after Kumagai and Oba) uses a static permittivity of 11.4.", "Only its likeliest places were calculated, so a lower one may have been missed. Only the nearest neighbours are listed, so longer bonds may be left out.", "The remaining notes are on the crystal's structure and ground state.", "r²SCAN+rVV10 puts Cu's and Ag's filled d levels too high, so such a compound's gap is typically 0.6 to 1.1 eV too narrow, and can close."], "caution": "Some of these results are doubtful; see the notes after them.", "structure": {"cell": {"a": 5.846}, "sites": [["Cu", "3c", 0, 0.5, 0.5], ["V", "1b", 0.5, 0.5, 0.5], ["Te", "4e", 0.2467, 0.2467, 0.2467]], "relaxed_in": "r²SCAN+rVV10", "starting_structure": "a calculated one from the Materials Project"}, "values": {"host_band_gap_eV": 1.1, "stable_charges": null, "transition_levels": [{"charges": "+1/0", "above_valence_band_eV": null, "below_conduction_band_eV": null}, {"charges": "0/-1", "above_valence_band_eV": null, "below_conduction_band_eV": null}]}, "ground_state": {"method": "r²SCAN+rVV10", "program": "our DFT code", "energy_above_hull_meV_per_atom": 0, "magnetic_order": "none"}, "notes_on_the_results": {"notes": ["VASP then ran HSE06 on five of the defect's structures and on the perfect cell, with the atoms held. Those are the states that were stable in r²SCAN or might become so, with any other spin that lay lowest in PBEsol but that neither of the two could hold, and the hybrid hasn't tested any other charge. The valence-band top is the perfect cell's highest level, moved by r²SCAN's step from its k-point to the true top, and the gap of 1.1 eV is HSE06's by our DFT code. These values leave out spin–orbit coupling, which narrows the ground state's gap by 0.09 eV.", "As the Fermi level rises through the gap, the defect's charge seems to go from +1 to 0, then −1. (+1/0) isn't settled, and came out 0.22 eV above the valence-band top and 0.88 eV below the conduction-band bottom. (0/−1) isn't settled, and came out 0.54 eV above the valence-band top and 0.55 eV below the conduction-band bottom.", "Counting from the valence-band top, the study from r²SCAN+rVV10's energies, in the same gap, has (+2/+1) at 0.18 eV; (+1/0) at 0.60 eV; (0/−1) at 0.82 eV.", "At a charge of +1, with two unpaired electrons and 63% of the atoms' spin on five V, it has 1 V at 2.57 Å, 3 Cu at 2.63 Å and 6 Te at 2.92 Å. At a charge of 0, with one unpaired electron and 60% of the atoms' spin on five V, it has 1 V at 2.60 Å, 3 Cu at 2.63 Å and 6 Te at 2.90 to 2.94 Å. At a charge of −1, with four unpaired electrons and 68% of the atoms' spin on five V, it has 1 V at 2.56 Å, 3 Cu at 2.64 Å and 6 Te at 2.87 to 2.96 Å.", "In HSE06 some of the charge is in a band at a charge of +3, so that state is left out.", "At a charge of −1, HSE06 leaves a force of 0.8 eV/Å, net of any in the perfect cell, on an atom, so that state might gain up to some tenths of an eV by relaxing.", "Where V has a partly filled d or f shell, its levels are less sure, since its structures and spins come from semilocal functionals, and a hybrid too can misplace such a shell. At a charge of +1, 0 and −1 the host's own atoms have taken moments in the hybrid, which the runs without spin lack. That can make it far too stable, so these levels and energies can't be trusted.", "In r²SCAN another spin lay about as low at a charge of +1, 0 and −1. The hybrid may not have been run with that spin, so such a charge may be more stable than it seems here."]}, "run_times": {"this_property": ["Our DFT code, r²SCAN single point, 2 runs (8 atoms): 5 s (54 k-points) and 9 s (256 k-points) on 4 vCPUs (Intel Xeon).", "Our DFT code, r²SCAN single point with band energies (8 atoms, 108 k-points, bands at 51 k-points): 8 s on 16 vCPUs (Intel Xeon).", "Our DFT code, r²SCAN single point with band energies, 2 runs (8 atoms): 7 s (108 k-points, bands at 44 k-points) and 7 s (5×5×5 k-mesh, bands at 4 k-points) on 4 vCPUs.", "Our DFT code, HSE06 single point with band energies (8 atoms, 5×5×5 k-mesh, bands at 4 k-points): 96 s on 16 vCPUs (AMD EPYC).", "Our DFT code, HSE06 single point (8 atoms, 5×5×5 k-mesh): 23 s on 16 vCPUs (AMD EPYC).", "Our DFT code, r²SCAN DFPT Γ-point phonons, permittivity and Born charges with their ground state (8 atoms, 108 k-points, further k-points of its own for the field's response): 1.8 min on 4 vCPUs (Intel Xeon 6975P-C).", "pydefect, finite-size charge corrections, 34 runs: 2 to 4 s each on 4 vCPUs, summing to 90 s.", "Its runs, timed or not, include those on the perfect crystal, and the semilocal search for the defect's structures."]}}